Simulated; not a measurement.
{"formula": "YMnCrO6", "space_group": "P-31c", "property": "magnetic ordering temperature, exchange couplings and magnons", "method": {"name": "r²SCAN+U (U = 1.7 eV on Mn and 1 eV on Cr) fit to collinear orders' energies, with a classical Monte Carlo", "program": "The DFT code and UppASD 6.0.2", "known_error": "On oxides and fluorides with a U it was mostly too low, and came within a quarter of the measured ordering temperature for 7 of 9 in our first test but only 1 of 11 in a second, where it gave 0.1 to 2 times the measured one, and it was far too high for a ferromagnetic iodide."}, "notes": ["The couplings are from the energies of collinear orders, with the relaxed crystal held. 15 runs were made, in cells of up to 36 atoms. The k-meshes have 54 to 108 points.", "The Curie–Weiss temperature is much rougher than an ordering temperature, and can have the wrong sign where couplings compete.", "A coupling's neighbours are the number of such pairs that an atom of its first site has, on average.", "With a U the couplings and magnons may still be too strong. Classical spins order too low, which can hide that in the temperature.", "The remaining notes are on the crystal's structure and ground state.", "In our tests on oxides, the gap in r²SCAN with a U missed measured ones by 0.5 eV on average, and was about as often too wide as too narrow.", "r²SCAN+U can choose the wrong magnetic order, or give one to a crystal that really has none."], "caution": "Some of these results are doubtful; see the notes after them.", "structure": {"cell": {"a": 4.909, "c": 9.695}, "sites": [["Y", "2b", 0, 0, 0], ["Mn", "2c", "1/3", "2/3", 0.25], ["Cr", "2d", "2/3", "1/3", 0.25], ["O", "12i", 0.0032, 0.3726, 0.643]], "relaxed_in": "r²SCAN+U (U = 1.7 eV on Mn and 1 eV on Cr)", "starting_structure": "a calculated one from the Open Quantum Materials Database"}, "values": {"curie_temperature_K": 144, "mean_field_temperature_K": 219, "curie_weiss_temperature_K": 121, "model_keeps_the_order": true, "magnon_bandwidth_meV": 143, "spin_wave_stiffness_meV_Å2": 109, "exchange_stiffness_pJ_per_m": 1.7, "mean_spins_with_what_they_induce_μB": {"Mn": 3.0, "Cr": 1.0}, "chief_couplings": [{"pair": "Mn–Cr", "distance_Å": 2.83, "neighbours": 3, "J_meV": 14.3}, {"pair": "Mn–Cr", "distance_Å": 5.67, "neighbours": 3, "J_meV": 0.33}, {"pair": "Mn–Cr", "distance_Å": 6.9, "neighbours": 6, "J_meV": 0.24}, {"pair": "Mn–Mn", "distance_Å": 4.91, "neighbours": 6, "J_meV": 0.43}, {"pair": "Cr–Cr", "distance_Å": 4.91, "neighbours": 6, "J_meV": 2.1}, {"pair": "Cr–Cr", "distance_Å": 5.62, "neighbours": 6, "J_meV": 1.1}]}, "ground_state": {"method": "r²SCAN+U", "program": "dft", "energy_above_hull_meV_per_atom": 91, "magnetic_order": "ferromagnetic"}, "notes_on_the_results": {"notes": ["They are fitted to E = −Σ J e·e over pairs of unit vectors, so a positive J favours parallel spins. There are 10 couplings, out to 7.5 Å, which take in those of longer bonds. Of the couplings, 4 are too small to tell from none, and taken as none. The fit has no separate term for one bond within that reach, at 6.90 Å, so its coupling is either missing or taken in by others. The fit misses the energies by 0.23 meV per spin, where those energies span 47 meV per spin. With only 7 of the couplings it misses by 0.61, so the others may be standing in for something else, and the results are rough.", "All of one atom's couplings add up to: Mn +47.8, Cr +64.1 meV.", "In the model this order is stable against every small turn, so no spiral, canting or other order lies lower.", "The magnons are from linear spin-wave theory without anisotropy. Their stiffness is the geometric mean of three principal values that run from 54 to 150 meV Å².", "With the same couplings, quantum spins that all had one S would have mean-field and Curie–Weiss temperatures (S + 1)/S times as large as these classical ones. But the model's moments differ in size, and if the real spins do too, no such factor holds."]}, "run_times": {"this_property": ["r²SCAN+U single point, 6 runs (18 atoms, 108 k-points, spin-polarised): 16 to 30 s each on 4 vCPUs (AMD EPYC), summing to 2.4 min.", "r²SCAN+U single point, 9 runs (36 atoms, 54 k-points, spin-polarised): 25 to 54 s each on 16 vCPUs (AMD EPYC), summing to 5.4 min.", "UppASD, classical Heisenberg Monte Carlo temperature scan with the model's ground state and spin waves (4 spins and 42 couplings per cell, supercells of some thousands of spins): 21 s on 16 vCPUs (AMD EPYC).", "Together these used 1.7 vCPU-hours."]}}